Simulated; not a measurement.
{"formula": "Pd2ZrAl", "space_group": "P6_3/mmc", "property": "electric field gradients and quadrupole couplings", "method": {"name": "r²SCAN", "program": "our DFT code", "known_error": "In our tests on 74 crystals, 83 quadrupole couplings of various elements lay typically 10% from the measured ones, and within 25% four times in five, though small ones can be far off."}, "notes": ["The gradients are for atoms at rest. Vzz is the tensor's principal value of largest size. A coupling is the size of eQVzz/h, for the isotope's tabulated quadrupole moment Q (Stone, IAEA, INDC(NDS)-0833, 2021).", "The gradient at Pd is what is left of large parts that cancel. In our repeats of gradients over 0.3 × 10²¹ V/m² that passed our other checks, our DFT code's and VASP's sizes differed by over a quarter at 3 of 36 sites of Pd and 12 of 55 of Pt."], "caution": "Some of these results are doubtful; see the notes after them.", "values": {"sites": {"Pd": {"Vzz_1e21_V_per_m2": -3.88, "asymmetry": 0.0, "isotope": "105Pd", "quadrupole_coupling_size_MHz": 61.9, "highest_NQR_line_MHz": 18.6}, "Zr": {"Vzz_1e21_V_per_m2": -7.67, "asymmetry": 0.0, "isotope": "91Zr", "quadrupole_coupling_size_MHz": 32.7, "highest_NQR_line_MHz": 9.8}, "Al": {"Vzz_1e21_V_per_m2": 3.84, "asymmetry": 0.0, "Vzz_axis": "along c", "isotope": "27Al", "quadrupole_coupling_size_MHz": 13.6, "highest_NQR_line_MHz": 4.08}}}, "structure": {"cell": {"a": 4.284, "c": 8.593}, "sites": [["Pd", "4f", "1/3", "2/3", 0.5853], ["Zr", "2c", "1/3", "2/3", 0.25], ["Al", "2a", 0, 0, 0]], "relaxed_in": "r²SCAN", "starting_structure": "a calculated one from the Open Quantum Materials Database"}, "ground_state": {"method": "r²SCAN", "program": "our DFT code", "energy_above_hull_meV_per_atom": 0, "magnetic_order": "none"}, "notes_on_the_results": {"notes": ["By Löwdin's projections, Al's p orbital along the axis of Vzz holds 0.69 electrons, and the two across it 0.89 each on average. These counts move charge from anions to cations, so they compare only between sites with like neighbours, and to about 0.03 electron. In our tests an imbalance of under 0.2 electron followed the gradient poorly.", "At Pd and Zr, a coarser mesh of k-points may change the gradient by up to a quarter, or by 0.04 × 10²¹ V/m² where it is small."]}, "run_times": {"this_property": ["Our DFT code, r²SCAN single point with electric field gradients (8 atoms, 3,610 k-points): 11 s on 16 vCPUs (AMD EPYC).", "Our DFT code, r²SCAN single point with electric field gradients (8 atoms, 1,800 k-points): 22 s on 4 vCPUs (AMD EPYC).", "Our DFT code, r²SCAN single point (8 atoms, 864 k-points): 15 s on 4 vCPUs (AMD EPYC).", "Together these used 5.4 vCPU-minutes."]}}